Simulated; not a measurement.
{"formula": "Pd5AgP", "space_group": "P4/mmm", "property": "plasma frequency and Fermi velocity", "method": {"name": "r²SCAN", "program": "The DFT code and BoltzTraP2 26.3.1", "known_error": "In our tests on 28 metals, its plasma frequencies missed the measured ones by 13% in the median and were mostly too high, most of all in the magnets Fe and FeSn, at 1.7 and 2.6 times the measured."}, "notes": ["BoltzTraP2 interpolated the bands from 192 irreducible k-points. The sums over the Fermi surface are at 300 K, without spin–orbit coupling. The plasma frequency is Drude's, unscreened. All electrons are taken to have one mean free path λ, which isn't calculated. Correlations that make electrons heavier are left out."], "values": {"plasma_frequency_eV": 4.96, "rms_fermi_velocity_1e5_m_per_s": 6.18, "resistivity_times_mean_free_path_1e-16_ohm_m2": 13.1, "lowest_plasma_frequency_eV": 4.82, "highest_plasma_frequency_eV": 5.02, "resistivity_times_mean_free_path_along_best_axis_1e-16_ohm_m2": 12.7, "resistivity_times_mean_free_path_along_worst_axis_1e-16_ohm_m2": 13.3}, "structure": {"cell": {"a": 3.927, "c": 6.932}, "sites": [["Pd", "1a", 0, 0, 0], ["Pd", "4i", 0, 0.5, 0.2995], ["Ag", "1c", 0.5, 0.5, 0], ["P", "1b", 0, 0, 0.5]], "relaxed_in": "r²SCAN", "starting_structure": "a calculated one from the Materials Project"}, "ground_state": {"method": "r²SCAN", "program": "dft", "energy_above_hull_meV_per_atom": 6, "magnetic_order": "none"}, "notes_on_the_results": {"notes": ["The plasma frequency is 5.02 eV in the ab plane and 4.82 along c, with a root mean square of 4.96.", "The resistivity times λ is 13.3 × 10⁻¹⁶ Ω m² in the ab plane and 12.7 along c, with a harmonic mean of 13.1."]}, "run_times": {"this_property": ["r²SCAN single point with band energies, 2 runs (7 atoms, 392 k-points): 13 s (bands at 84 k-points) and 27 s (bands at 192 k-points) on 4 vCPUs (AMD EPYC).", "r²SCAN single point with band energies (7 atoms, 392 k-points, bands at 320 k-points): 18 s on 16 vCPUs (Intel Xeon).", "BoltzTraP2, band interpolation and Boltzmann transport, 2 runs (7 atoms, 6 bands): 8 s (192 irreducible k-points) and 9 s (84 irreducible k-points) on 4 vCPUs (AMD EPYC).", "Together these used 8.6 vCPU-minutes."]}}